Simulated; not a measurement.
{"fragment": "Co(PF3)4", "formula": "CoP4F12", "face": "CoAl(110)", "about": "Part of a network of reactions for the thermal atomic layer deposition of CoAl on itself. The slab was cut from the crystal at rev-vdW-DF2's lattice (a = 2.839 Å), and is 6.2 Å thick, with its lowest 50% of atoms held and Al and Co outermost. It's the face that NiAl and RhAl have lowest in rev-vdW-DF2, and its surface energy is 5% above that of CoAl's own lowest, (210), at the middle of the film's range of chemical potentials. In rev-vdW-DF2's tests of this slab with Cl, CO and an adatom, a finer k-mesh than the energies' moved an energy of adsorption by up to 0.02 eV (0.8%), a wider cell (where the site was the same) by 0.006 eV (0.3%), and more held layers by 0.04 eV (1.9%), where the percentages are of those energies' mean size. The clean slab has no moment in rev-vdW-DF2, but r²SCAN+rVV10 has a magnetic state that is 41 meV an atom lower, which isn't used.", "method": "Plane-wave PAW DFT. rev-vdW-DF2 made the structures and vibrations, from starts that learned potentials proposed, and r²SCAN+rVV10, optB88-vdW and RPBE are single points on those structures. optB88-vdW is close kin to rev-vdW-DF2, so their agreement shows little, and RPBE has no dispersion, so it binds large fragments too weakly. A star marks what is adsorbed. Each fragment is alone in its cell on a clean face, where a film that grows is crowded and rough. Energies are electronic, with no zero-point energy unless they say so. The slab is Al56Co56, with its lowest 56 atoms held, in a cell of 1.60 nm² by 25 Å, with a dipole correction. Its k-mesh is 2×2 shifted for structures and 2×2 shifted for energies, which are extrapolated from a Gaussian smearing of 0.2 eV. Each energy had a search for lower electronic states. rev-vdW-DF2's also tested for a magnet, and the other methods have spin only where it found one. Free molecules and solids were relaxed in rev-vdW-DF2 too, in cells and meshes of their own, and each method has one cutoff for them and the slab. Atoms count as bonded within 1.22 times the sum of their covalent radii plus 0.1 Å, and hollows of different stacking aren't told apart. Wavenumbers are with the slab held still, so by the reduced mass the stretch of a bond to one of its atoms is too low, by up to about half where that atom is much the lighter.", "search": "The learned potential PET-MAD relaxed 112 starts, which were made by docking it at random sites. It then tried 96 changes to the lowest. Another learned potential relaxed 144 more starts. DFT relaxed 3 of the proposed structures.", "known_errors": ["Against 9 binding energies of H, O and small molecules on Ru, Rh and Ir, derived from measurements, the mean absolute error was 0.33 eV (29% of the mean size) in rev-vdW-DF2, 0.49 (43%) in r²SCAN+rVV10, 0.33 (29%) in optB88-vdW and 0.29 (25%) in RPBE. In rev-vdW-DF2, all of them were too strong. RPBE's error is mostly that of NH₃ and two alkanes, which it binds too weakly or not at all. In rev-vdW-DF2, 7 differences between them of over 0.2 eV (0.61 on average) were 25% off, and 100% had the right sign. So rev-vdW-DF2 missed our pass mark (0.2 eV and 25%, with differences under 50% off and 85% right in sign). Trends between faces are barely tested. No measured case had a halogen, a precursor or a large ligand, or was on Mo or a compound.", "In all 26 whole reactions that were checked against tabulated enthalpies (of metal halides, carbonyls and RuO₄), all four methods put the way from the gaseous precursor to the film too far uphill, by a mean 1.6 to 1.9 eV a molecule (47% to 57% of the mean size). Their spread doesn't show this error, and how it's shared among the steps is unknown.", "A random 75 early fragments were searched again, about three times as hard and from another seed. In rev-vdW-DF2 that found a state over 0.1 eV lower (3% of a mean formation energy) in 6 of them, by at most 0.8 eV. The larger ones among them had had about 50 to 65 starts on PET-MAD, where later ones have 112."], "first_starts_that_became_something_else_on_PET-MAD": {"Co(PF2)(PF)(PF3)2* + 3 F*": 28, "Co(PF2)2(PF3)2* + 2 F*": 15, "Co(PF2)3(PF3)* + 3 F*": 12, "Co(PF2)2(PF)(PF3)* + 4 F*": 7, "others": 27}, "formation_energy_eV": {"reaction": "Co(solid) + 12 HF(g) + 4 PH3(g) → Co(PF3)4* + 12 H2(g)", "rev-vdW-DF2": -9.3, "r²SCAN+rVV10": -10.44, "optB88-vdW": -9.83, "RPBE": -4.86, "range": "5.58 eV, 65% of their mean size (1.14 eV without RPBE)", "signs": "agree"}, "in_rev-vdW-DF2": {"bonded": "Co to 1 Al and 2 Co; F to 1 Co (×2); P to 1 Co (×2)", "bonds_to_the_slab_Å": {"Co1–Co(s)": [2.58, 2.58], "Co1–Al(s)": [2.67], "F2–Co(s)": [2.03], "P3–Co(s)": [2.12], "P15–Co(s)": [2.12], "F16–Co(s)": [2.03]}, "own_bonds_Å": {"Co1–P3": 2.32, "F2–P3": 1.79, "P3–F4": 1.61, "P3–F5": 1.61, "Co1–P7": 2.12, "F6–P7": 1.58, "P7–F8": 1.57, "P7–F9": 1.57, "Co1–P11": 2.12, "F10–P11": 1.59, "P11–F12": 1.59, "P11–F13": 1.58, "Co1–P15": 2.32, "F14–P15": 1.61, "P15–F16": 1.79, "P15–F17": 1.61}, "bader_charge_e": -1.18, "bader_charges_e": {"Co1": -0.14, "F2": -0.76, "P3": 1.86, "F4": -0.8, "F5": -0.79, "F6": -0.79, "P7": 2.39, "F8": -0.78, "F9": -0.78, "F10": -0.81, "P11": 2.28, "F12": -0.81, "F13": -0.79, "F14": -0.79, "P15": 1.87, "F16": -0.76, "F17": -0.8}, "work_function_eV": {"clean": 5.01, "with_it": 5.55}, "d_band_centre_of_the_bonded_atoms_when_clean_eV": -0.72, "largest_move_of_a_slab_atom_Å": 0.3, "wavenumbers_cm-1": "21 42 57 70 72 82 85 100 100 112 120 128 139 164 173 184 187 198 200 208 214 219 226 228 267 287 305 337 340 357 365 368 377 381 384 384 390 478 490 513 517 724 735 752 754 777 794 802 827 843 857", "poses_and_their_eV_above_it_on_the_structures_mesh": [["Co to 1 Al and 2 Co; F to 1 Co (×2); P to 1 Co (×2)", 0.0], ["Co to 2 Al and 2 Co; P to 1 Al and 1 Co (×2); F to 1 Al; F to 1 Co", 0.2]], "structure_Å": "Co1 0.00 0.00 2.12; F2 3.09 2.66 1.85; P3 1.65 1.63 2.06; F4 1.01 2.90 2.82; F5 2.53 1.00 3.25; F6 -1.57 2.21 3.83; P7 -0.66 0.93 3.90; F8 -1.50 0.10 4.94; F9 0.40 1.45 4.94; F10 0.73 -3.08 2.95; P11 1.10 -1.55 3.07; F12 2.67 -1.70 2.94; F13 1.06 -1.49 4.66; F14 -1.77 -2.06 3.25; P15 -2.08 -1.02 2.06; F16 -3.52 -2.05 1.85; F17 -3.07 0.00 2.82; Al(s) 0.98 -1.39 0.06; Co(s) 1.10 1.15 0.08; Co(s) -1.44 -0.65 0.08; Co(s) 3.30 2.69 -0.17; Co(s) -3.64 -2.21 -0.17"}, "run_times": ["a search for a fragment's poses with the learned potential PET-MAD (129 atoms): 1,675 s on 16 vCPUs (AMD EPYC).", "relaxations with a learned potential, and not DFT (129 atoms): 34 s on one shared H100.", "rev-vdW-DF2 relaxation of a slab, 4 runs (112 to 129 atoms): 90 to 1,879 s each on 16 vCPUs (AMD EPYC, Intel Xeon).", "rev-vdW-DF2 single point on a slab, with a search for lower electronic states, 3 runs (112 to 129 atoms): 39 to 1,552 s each on 16 vCPUs (AMD EPYC).", "r²SCAN+rVV10 single point on a slab, with a search for lower electronic states, 2 runs (112 to 129 atoms): 229 to 384 s each on 16 vCPUs (AMD EPYC, Intel Xeon).", "optB88-vdW single point on a slab, with a search for lower electronic states, 2 runs (112 to 129 atoms): 59 to 70 s each on 16 vCPUs (AMD EPYC, Intel Xeon).", "RPBE single point on a slab, with a search for lower electronic states, 2 runs (112 to 129 atoms): 37 to 96 s each on 16 vCPUs (AMD EPYC, Intel Xeon).", "rev-vdW-DF2 force constants of an adsorbate by finite differences in the DFT code, 3 runs (129 atoms): 814 to 2,185 s each on 16 vCPUs (AMD EPYC, Intel Xeon)."]}